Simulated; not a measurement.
{"formula": "CsPF6", "space_group": "R-3m", "property": "electric field gradients and quadrupole couplings", "method": {"name": "r²SCAN", "program": "dft", "known_error": "In our tests on 74 crystals, 83 quadrupole couplings of various elements lay typically 10% from the measured ones, and within 25% four times in five, though small ones can be far off."}, "notes": ["The gradients are for atoms at rest. Vzz is the tensor's principal value of largest size. A coupling is the size of eQVzz/h, for the isotope's tabulated quadrupole moment Q (Stone, IAEA, INDC(NDS)-0833, 2021).", "The remaining notes are on the crystal's structure and ground state.", "The gap of a halide in r²SCAN is typically 25 to 35% too narrow, by our tests."], "values": {"sites": {"Cs": {"Vzz_1e21_V_per_m2": 4.78, "asymmetry": 0.0, "Vzz_axis": "along c", "isotope": "133Cs", "quadrupole_coupling_size_MHz": 0.396, "highest_NQR_line_MHz": 0.085}, "P": {"Vzz_1e21_V_per_m2": -0.023, "asymmetry": 0.0}, "F": {"Vzz_1e21_V_per_m2": 18.9, "asymmetry": 0.03}}}, "structure": {"cell": {"a": 5.619, "c": 14.787}, "sites": [["Cs", "3a", 0, 0, 0], ["P", "3b", 0, 0, 0.5], ["F", "18h", 0.1359, 0.8641, 0.4369]], "relaxed_in": "r²SCAN", "starting_structure": "a calculated one from the Materials Project"}, "ground_state": {"method": "r²SCAN", "program": "dft", "energy_above_hull_meV_per_atom": 0, "magnetic_order": "none"}, "run_times": {"this_property": ["r²SCAN single point with electric field gradients (8 atoms, 7×7×7 k-mesh): 8 s on 4 vCPUs (Intel Xeon)."]}}